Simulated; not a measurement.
{"formula": "Sr2BiI", "space_group": "R-3m", "property": "relaxed structure and formation energy", "method": {"name": "r²SCAN+rVV10", "program": "dft"}, "notes": ["A learned potential took the relaxation's first steps, and DFT finished it. No distortion of lower symmetry was looked for, except any that an order of spins or orbitals brings, so the crystal may be unstable against one.", "The values with spin–orbit coupling rest on a further run, with no atom moved. All the others leave it out. In our tests on four compounds of Pb, formation energies lay 0.12 eV per atom below measured enthalpies on average without the coupling, and 0.03 below with it.", "The hull is built from a list of measured and predicted phases of these elements, in the same method. Most of those were relaxed by a learned potential and then loosely by DFT, which in a few left the potential's cell as it was.", "Without spin–orbit coupling, which lowers free atoms of Tl, Pb, Bi and Po, the cohesive energy is too high.", "Without spin–orbit coupling, the gap in r²SCAN+rVV10 of a compound of Pb, Bi or Po can be far wider than the real one, as it is in PbTe and Bi₂Te₃.", "With spin–orbit coupling a gap in r²SCAN+rVV10 is usually too narrow, so it needn't be nearer the real one than the gap without."], "values": {"formation_energy_eV_per_atom": -1.47, "energy_above_hull_meV_per_atom": 14, "cohesive_energy_eV_per_atom": 3.44, "band_gap_eV": 1.26, "gap_is_direct": false, "least_direct_gap_eV": 1.42, "density_g_per_cm3": 5.27, "volume_Å3_per_atom": 40.27, "magnetic_order": "none", "formation_energy_with_spin_orbit_eV_per_atom": -1.45, "band_gap_with_spin_orbit_eV": 0.78, "least_direct_gap_with_spin_orbit_eV": 0.93, "dimensions_of_bonding": 3, "is_polar": false, "nearest_neighbours_Å": {"Sr–Bi": 3.29, "Sr–I": 3.58}, "neighbours": {"Sr": "3 Bi at 3.29 Å and 3 I at 3.58 Å", "Bi": "6 Sr at 3.29 Å [octahedron, angles 84 to 96°]", "I": "6 Sr at 3.58 Å [ISr₆ octahedron, angles 86 to 94°]"}, "lowest_mixture_of_other_formulas": [{"formula": "Sr3BiI3", "space_group": "Pm-3m", "share_of_atoms": 0.5, "formation_energy_eV_per_atom": -1.695, "structure_is_from": "Alexandria"}, {"formula": "Sr8Bi5I", "space_group": "I-4", "share_of_atoms": 0.5, "formation_energy_eV_per_atom": -1.252, "structure_is_from": "Alexandria"}], "energy_above_that_mixture_meV_per_atom": 3}, "structure": {"cell": {"a": 4.887, "c": 23.36}, "sites": [["Sr", "6c", 0, 0, 0.2613], ["Bi", "3a", 0, 0, 0], ["I", "3b", 0, 0, 0.5]], "relaxed_in": "r²SCAN+rVV10", "before_relaxation": {"source": "a calculated one, made by putting other elements into a structure from the Materials Project or the Crystallography Open Database and relaxing it with the learned potential PET-OMat", "space_group": "R-3m", "cell": {"a": 4.952, "c": 23.816}, "sites": [["Sr", "6c", 0, 0, 0.2623], ["Bi", "3a", 0, 0, 0], ["I", "3b", 0, 0, 0.5]]}}, "notes_on_the_results": {"notes": ["Through its 3 I, Sr shares edges with 3 Sr, and corners with 9 Sr (Sr–I–Sr 86 to 180°). That count leaves out Bi.", "The formation energy is relative to fcc Sr (ferromagnetic in r²SCAN+rVV10, unlike the real metal; the moments lower that metal by about 8 meV per Sr atom), rhombohedral Bi and solid I₂.", "The crystal lies 14 meV per atom above another structure of this formula, one from Alexandria in space group C2/c. That structure has a formation energy of −1.484 eV per atom and 39.7 Å³ per atom, and is listed with 16 atoms in its primitive cell. On its own mesh of k-points, that structure's gap is 1.3 eV in r²SCAN+rVV10.", "The relaxed crystal is itself among the listed phases, one from our own calculations.", "No moments survive from a start with parallel spins.", "The band gap is indirect, from Γ to the zone-boundary point k = (0, 0.5, 1). The least direct gap lies at Γ. Here k is in the reciprocal axes of the conventional cell."], "on_the_method": {"known_error": "On compounds with a large volume per atom in our tests, it missed measured formation enthalpies by 0.06 eV per atom and volumes by 1.7% on average. Its competing phases and elements may have used any of our builds. Put on one zero, their energies agreed within 0.13 meV per atom in nine of ten, but about one magnetic run in fifty ended in another state."}}, "run_times": {"relaxation_and_ground_state": ["r²SCAN+rVV10 single point, 2 runs (4 atoms): 3 s (32 k-points) and 7 s (64 k-points, spin-polarised) on 4 vCPUs (Intel Xeon).", "r²SCAN+rVV10 relaxation, 2 runs (4 atoms): 12 s (256 k-points, 2 steps) and 13 s (64 k-points, 5 steps) on 4 vCPUs (Intel Xeon).", "r²SCAN+rVV10 single point with band energies, 2 runs (4 atoms, 64 k-points): 8 s (bands at 13 k-points) and 9 s (bands at 48 k-points) on 4 vCPUs (Intel Xeon).", "r²SCAN+rVV10+SOC single point with band energies (4 atoms, 32 k-points, bands at 8 k-points): 12 s on 4 vCPUs (Intel Xeon).", "r²SCAN+rVV10+SOC single point with band energies (4 atoms, 32 k-points, with a search for the band edges over many further k-points): 7 s on 16 vCPUs (Intel Xeon).", "Together these used 6.1 vCPU-minutes."]}}